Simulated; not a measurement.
{"fragment": "N2", "formula": "N2", "covered_by": "PhEt*, 2 in the cell, or 1.3 a nm²", "abbreviations": {"PhEt": "ethylbenzene, C8H10"}, "face": "Ru(0001)", "about": "Part of a network of reactions for the thermal atomic layer deposition of Ru on itself. The slab was cut from the crystal at rev-vdW-DF2's lattice (a = 2.711, c = 4.276 Å), and is 6.4 Å thick, with its lowest 50% of atoms held. In rev-vdW-DF2's tests of this slab with Cl, CO and an adatom, a finer k-mesh than the energies' moved an energy of adsorption by up to 0.01 eV (0.5%), a wider cell (where the site was the same) by 0.01 eV (0.6%), and more held layers by 0.07 eV (3.3%), where the percentages are of those energies' mean size.", "method": "Plane-wave PAW DFT in our DFT code. rev-vdW-DF2 made the structures and vibrations, from starts that learned potentials proposed, and r²SCAN+rVV10, optB88-vdW and RPBE are single points on those structures. optB88-vdW is close kin to rev-vdW-DF2, so their agreement shows little. RPBE has no dispersion, so it binds large fragments too weakly, to the slab and to each other. A star marks what is adsorbed. Energies are electronic, with no zero-point energy unless they say so. PET-MAD ran with D3 dispersion. The slab is Ru100, with its lowest 50 atoms held, in a cell of 1.59 nm² by 25 Å, with a dipole correction. Its k-mesh is 2×2 shifted for structures and 3×3 shifted for energies, which are extrapolated from a Gaussian smearing of 0.2 eV. Each energy had a search for lower electronic states. rev-vdW-DF2's also tested for a magnet, and the other methods have spin only where it found one. In a bond or a structure the slab's atoms are marked (s) and the layer's (l), and z is from the slab's highest atom under the layer alone. Atoms count as bonded within 1.22 times the sum of their covalent radii plus 0.1 Å, and hollows of different stacking aren't told apart. Wavenumbers are with the slab held still, so by the reduced mass the stretch of a bond to one of its atoms is too low, by up to about half where that atom is much the lighter. The layer is held still too, so the stretch of a heavy atom's bond to one of its light atoms can be several times too low. The layer's copies are spectators, and whatever the equation names is added to them. Every structure has that same count, which stay whole on the slab but are arranged anew, and its energy is taken against the layer alone, as its own search arranged it, which needn't be the lowest way. What is added can squeeze the spectators into the rest of a small cell, which can cost more than on a wide face at this coverage. Only a metal atom that is added, bare or in a complex, may bond to spectators, and not if one of its ligands is their like. Any other bond to one counts as another species, and so as another step. Whether such a layer would form, or last at a process's temperature, isn't tested here.", "the_layer_alone_in_rev-vdW-DF2": {"copies_by_their_bonds": {"C to 1 Ru (×5)": 2}}, "known_errors": ["Against 9 binding energies of H, O and small molecules on Ru, Rh and Ir, derived from measurements, the mean absolute error was 0.33 eV (29% of the mean size) in rev-vdW-DF2, 0.49 (43%) in r²SCAN+rVV10, 0.33 (29%) in optB88-vdW and 0.29 (25%) in RPBE. In rev-vdW-DF2, all of them were too strong. RPBE's error is mostly that of NH₃ and two alkanes, which it binds too weakly or not at all. In rev-vdW-DF2, 7 differences between them of over 0.2 eV (0.61 on average) were 25% off, and 100% had the right sign. So rev-vdW-DF2 missed our pass mark (0.2 eV and 25%, with differences under 50% off and 85% right in sign). Trends between faces are barely tested. No measured case had a halogen, a precursor or a large ligand, or was on Mo or a compound.", "That check is of clean faces. Among spectators only two values were checked, water's binding among O on Ru and CO's barrier to burning among O on Rh (with 0.44 of a layer, against the measured 0.5), and the mean absolute error was 0.18 eV (20% of the mean size) in rev-vdW-DF2, 0.33 (37%) in r²SCAN+rVV10, 0.18 (21%) in optB88-vdW and 0.27 (30%) in RPBE. These are too few for a pass.", "A lower arrangement may exist. A fragment that is no step's reactant has seldom had such a start.", "Of 161 random states and tops on covered faces, a search twice as long from another seed found one lower by over 0.1 eV for 29 (18%), by 1.12 eV at most, and only a higher one for 25. It found one for 1 of the 2 that had none.", "In 14 random cases with no spin in the narrower cells, VASP's r²SCAN+rVV10 gave the saddles' heights over their two ends within 0.008 eV of this program's on average (1.0% of their mean size), and 0.04 eV at worst."], "search": "The learned potential PET-MAD relaxed 73 starts, and then 32 changes to the lowest. Another learned potential relaxed the lowest again. DFT relaxed 4 of the proposed structures.", "reaction": "N2(g) → N2*", "its_energy_eV": {"covered": {"rev-vdW-DF2": -0.73, "r²SCAN+rVV10": -0.81, "optB88-vdW": -0.74, "RPBE": -0.25, "range": "0.56 eV, 89% of their mean size (0.08 eV without RPBE)", "signs": "agree"}, "clean": {"rev-vdW-DF2": -0.74, "r²SCAN+rVV10": -0.84, "optB88-vdW": -0.73, "RPBE": -0.31}}, "rise_from_the_clean_face_eV": {"rev-vdW-DF2": 0.01, "r²SCAN+rVV10": 0.03, "optB88-vdW": -0.01, "RPBE": 0.05, "range": "0.06 eV, of values near zero (0.04 eV without RPBE)", "signs": "too near zero to tell"}, "in_rev-vdW-DF2": {"bonded": "N to 1 Ru", "bonded_on_the_clean_face": "N to 1 Ru", "bonds_to_the_slab_Å": {"N2–Ru(s)": [1.95]}, "own_bonds_Å": {"N1–N2": 1.13}, "bader_charge_e": -0.32, "bader_charges_e": {"N1": -0.03, "N2": -0.29}, "work_function_eV": {"the_layer_alone": 3.92, "with_it": 4.02}, "wavenumbers_cm-1": "66 68 350 363 366 2078", "to_the_nearest_spectators_Å": ["N2–H(l) 3.15", "N2–H(l) 4.67"], "structure_Å": "N1 0.00 0.00 3.14; N2 0.01 -0.06 2.02; Ru(s) 0.01 -0.11 0.07; H(l) -1.25 2.81 2.32; H(l) 4.64 -0.40 2.53"}, "notes": ["Some of the clean face's values are from a cell of another width."], "run_times": ["a search for a fragment's layers with the learned potential PET-MAD (208 atoms): 3,954 s on 16 vCPUs (AMD EPYC).", "anneals by molecular dynamics, and relaxations with a learned potential, and not DFT (136 atoms): 114 s on one shared H100.", "relaxations with a learned potential, and not DFT, 2 runs (136 to 138 atoms): 2 s each on one shared H100.", "rev-vdW-DF2 relaxation of a slab in our DFT code, 8 runs (136 to 138 atoms): 252 to 913 s each on 16 vCPUs (AMD EPYC).", "rev-vdW-DF2 single point on a slab in our DFT code, with a search for lower electronic states, 3 runs (136 to 138 atoms): 80 to 1,169 s each on 16 vCPUs (AMD EPYC, Intel Xeon).", "a search for a fragment's poses with the learned potential PET-MAD (102 atoms): 145 s on 16 vCPUs (Intel Xeon).", "a search for a fragment's poses among spectators with the learned potential PET-MAD (138 atoms): 694 s on 16 vCPUs (AMD EPYC).", "r²SCAN+rVV10 single point on a slab in our DFT code, with a search for lower electronic states, 2 runs (136 to 138 atoms): 387 to 437 s each on 16 vCPUs (AMD EPYC).", "optB88-vdW single point on a slab in our DFT code, with a search for lower electronic states, 2 runs (136 to 138 atoms): 120 to 211 s each on 16 vCPUs (AMD EPYC, Intel Xeon).", "RPBE single point on a slab in our DFT code, with a search for lower electronic states, 2 runs (136 to 138 atoms): 109 to 362 s each on 16 vCPUs (AMD EPYC, Intel Xeon).", "rev-vdW-DF2 force constants of an adsorbate by finite differences in our DFT code (138 atoms): 522 s on 16 vCPUs (AMD EPYC)."]}